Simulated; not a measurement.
{"formula": "BaSe", "space_group": "Fm-3m", "property": "large polarons", "method": {"name": "r²SCAN+rVV10, by Fröhlich's model and Feynman's solution of it, from the band masses, the Born charges and the vibrations at Γ, with the response to a field in r²SCAN", "program": "dft", "known_error": "In our tests on six simple semiconductors and halides, the electrons' coupling lay within 20% of the value that follows from measurements in five (listed by Devreese, arXiv:cond-mat/0004497) and was half of it in CuCl (whose measured phonon we took from memory), and holes, edges of d or f bands and compounds of Pb, Bi or Po weren't tested."}, "notes": ["Spin–orbit coupling is left out. Where the edge is made of the p, d or f levels of Se, it can change a mass severalfold, and the other values change with the mass.", "Masses are in electron masses, at the polar phonons' energy from each band edge, and α is the Fröhlich coupling. The model leaves out short-range forces, which can trap a carrier whatever its α.", "The remaining notes are on the crystal's structure and ground state.", "The gap in r²SCAN+rVV10 is typically 20 to 30% too narrow, by our tests."], "structure": {"cell": {"a": 6.608}, "sites": [["Ba", "4a", 0, 0, 0], ["Se", "4b", 0.5, 0.5, 0.5]], "relaxed_in": "r²SCAN+rVV10", "starting_structure": "a measured one from the Crystallography Open Database"}, "values": {"electron_frohlich_coupling": 2.09, "electron_polaron_binding_meV": 47, "electron_polaron_mass_m_e": 0.65, "hole_frohlich_coupling": 2.78, "hole_polaron_binding_meV": 63, "hole_polaron_mass_m_e": 1.5, "mean_longitudinal_polar_phonon_meV": 22}, "ground_state": {"method": "r²SCAN+rVV10", "program": "dft", "energy_above_hull_meV_per_atom": 0, "magnetic_order": "none"}, "notes_on_the_results": {"notes": ["ε∞ is 4.79 and ε₀ is 11.9, and 1/ε∞ − 1/ε₀, as a mean over directions, is 0.124. The longitudinal polar modes that screen most lie at about 22 meV.", "Electrons, at X: the conductivity mass is 0.41, and α uses ⟨√m⟩² = 0.45. Summed over the polar modes, α is 2.09, and with a mean phonon of 22 meV the length √(ħ/2mω) is 19.7 Å. The polaron is bound by 46.7 meV, and its mass is 0.65. With the band's anisotropy, the coupling is taken to add to the polaron's mass as α = 2.33 would in a round band. By direction and band, the masses run from about 0.31 to 1.2 or more, so one mass stands for them only roughly.", "Holes, at Γ: the conductivity mass is 0.79, and α uses ⟨√m⟩² = 0.80, over 3 bands. Summed over the polar modes, α is 2.78, and with a mean phonon of 22 meV the length √(ħ/2mω) is 14.8 Å. The polaron is bound by 62.9 meV, and its mass is 1.5. The bands' mixing, which is left out, would make the polaron heavier. By direction and band, the masses run from about 0.21 to 2.2 or more, so one mass stands for them only roughly."]}, "run_times": {"this_property": ["r²SCAN+rVV10 finite-difference Γ-point phonons with their ground state (2 atoms, 6×6×6 k-mesh): 14 s on 4 vCPUs (Intel Xeon).", "r²SCAN DFPT permittivity and Born charges with their ground state (2 atoms, 6×6×6 k-mesh, 6×6×6 k-mesh for the field's response in a reduced basis): 19 s on 4 vCPUs (Intel Xeon).", "r²SCAN+rVV10 single point with band energies, 3 runs (2 atoms, 5×5×5 k-mesh): from 2 s (bands at 56 k-points) to 3 s (bands at 49 k-points) on 4 vCPUs, summing to 7 s.", "Together these used 2.7 vCPU-minutes."]}}